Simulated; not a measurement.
{"formula": "Bi4SiSe7", "space_group": "P-3m1", "property": "electronic permittivity and Born charges", "method": {"name": "HSE06 perturbation theory, with the ions held, on the structure from r²SCAN+rVV10", "program": "dft", "known_error": "In our tests of HSE06 on 19 crystals without moments, the electronic permittivity was typically 2% from the measured one, and at worst 35% too low."}, "notes": ["The remaining notes are on the crystal's structure and ground state.", "The ground state's two gaps alone don't show whether spin–orbit coupling has inverted the bands.", "Without spin–orbit coupling, the gap in r²SCAN+rVV10 of a compound of Pb, Bi or Po can be far wider than the real one, as it is in PbTe and Bi₂Te₃.", "With spin–orbit coupling a gap in r²SCAN+rVV10 is usually too narrow, unless the bands are inverted, so it needn't be nearer the real one than the gap without."], "caution": "Some of these results are doubtful; see the notes after them.", "values": {"electronic_permittivity": null, "refractive_index": null, "principal_refractive_indices": null, "birefringence": null, "reflectance_below_the_gap": null, "electronic_polarisability_Å3_per_formula_unit": null, "electronic_permittivity_tensor": null, "born_charges_e": null}, "structure": {"cell": {"a": 4.093, "c": 22.798}, "sites": [["Bi", "2d", "1/3", "2/3", 0.152], ["Bi", "2d", "1/3", "2/3", 0.4143], ["Si", "1a", 0, 0, 0], ["Se", "1b", 0, 0, 0.5], ["Se", "2c", 0, 0, 0.2214], ["Se", "2d", "1/3", "2/3", 0.655], ["Se", "2d", "1/3", "2/3", 0.9355]], "relaxed_in": "r²SCAN+rVV10", "starting_structure": "a calculated one from the Alexandria database"}, "ground_state": {"method": "r²SCAN+rVV10", "program": "dft", "energy_above_hull_meV_per_atom": 112, "magnetic_order": "none"}, "notes_on_the_results": {"notes": ["The numbers that follow are only as calculated, and are too unsure to count as results. The response to a field didn't converge with the k-points of our usual mesh, and no finer one was run.", "Electronic permittivity ε∞, with the ions held: 18.21 in the plane of a and b and 12.02 along c, with a mean of 16.14. Well below the gap and above the vibrations, the mean gives a refractive index of 4.018, and the birefringence is 0.800, with the lower index for a field along c.", "Born charges in e, as means over directions, with their range over an element's sites: Bi +5.30 to +5.67, Si +5.42, Se −4.93 to −3.06.", "Where the gap without exact exchange is narrow or closed, as it is here, HSE06's electronic permittivity can be far off.", "Spin–orbit coupling more than halves the gap in r²SCAN+rVV10, so these values, which leave it out, may be far off.", "The structure's stability wasn't tested in HSE06. In r²SCAN+rVV10 a vibration at Γ is imaginary, at 83i cm⁻¹."]}, "run_times": {"this_property": ["HSE06 single point (12 atoms, 27 k-points): 25 s on 16 vCPUs (AMD EPYC).", "HSE06 DFPT permittivity and Born charges with their ground state (12 atoms, 27 k-points): 8.2 min on 32 vCPUs (AMD EPYC).", "Together these used 4.5 vCPU-hours."]}}